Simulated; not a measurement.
{"what": "The passage of one Sb atom through monolayer 1H-MoS₂ with a 21.8° tilt boundary of pentagons and heptagons, with Mo–Mo bonds.", "series": ["Metals through monolayer 1H-MoS₂ with a 21.8° tilt boundary of pentagons and heptagons, with Mo–Mo bonds (the metal changes)", "Sb through openings in monolayer 1H-MoS₂ (the opening changes)"], "method": "Plane-wave PAW DFT in our DFT code, with a smooth cutoff about 450 eV, Gaussian smearing of 0.01 eV, a dipole correction and a search for lower electronic states at each minimum and top. Structures, and every value that names no other method, are from r²SCAN+rVV10 on Γ alone, at its own lattice constant. The values of HSE06+rVV10, rev-vdW-DF2, RPBE are single points at those structures, and not their own minima or saddles. HSE06's rVV10 has our DFT code's own fitted damping. RPBE has no dispersion. Each value under energies includes the change that r²SCAN+rVV10 gave on a Γ-centred 3×3 k-mesh. The periodic cell is neutral, with one guest, and the sheet free-standing, with no substrate, metal film or field. Energies are static, with no zero-point or thermal terms, and with collinear spin and no spin–orbit coupling.", "search": "The learned potential PET-MAD-S 1.6 proposed the structures: it dropped the atom on up to ten spots of each face (or of one, where they're alike) and put it at 16 random places in the sheet, all within 2.6 Å of the defect's middle, and relaxed 9 ways through, of which 3 had their minima relaxed in DFT. The minima and tops given here were then relaxed in r²SCAN+rVV10, with every atom free and the cell fixed, the tops by a climbing elastic band. The atom was also dropped into the widest channel in r²SCAN+rVV10 itself. The path is the lowest over all those hops, which may be joined through copies by symmetry. Hops that looked far lower than the highest weren't climbed. No path was tried on which the atom stays behind in place of one of the sheet's, so a lower route may exist. The landings and the path were chosen on the coarser k-mesh. In choosing the deepest minimum, one more within 0.15 eV of the lowest was also compared on the finer one.", "lab_check": "The barriers are unchecked, as we found no measured one for a metal's passage through a known opening. Against related measurements, mostly on supported sheets or bulk crystals, r²SCAN+rVV10 missed two of our marks. Taking a top under the free atom's energy plus 0.3 eV as passable, it gave 4 of 5 reported outcomes (3 of them inferred with DFT's help), but not the only one that was blocked, Au at bilayer silica. For K on graphene it gave a binding 46% (0.46 eV) stronger, and a height just over 7% lower, than those on graphite, against marks of 25% and 7%. It met our marks on 6 bond lengths in graphene's holes (1.2% off on average; 4 are EXAFS fits of N-doped carbon powders) and on adatoms' sites and magnetism (5 of 6 right, but not Co's site).", "known_errors": "The search can miss a lower path or minimum. A second one, with other random starts and twice the effort, moved 5 of 58 random cases' barriers by over 0.1 eV: one down by 0.4 eV (53%), and four up by 8 to 14%. Another learned potential led DFT to a barrier over 0.1 eV lower in 2 of 27 (by 4 to 5%), and to such a deeper minimum in 1 of 28 (by 7% of its binding). Cells about twice as large moved 10 barriers by 0.05 eV on average (1.5% of their mean, but 45% of the smallest), and their binding energies by up to 7%, though the cases that depend most on the k-mesh weren't among them. In 4 cases VASP, on the same structures, differed by up to 0.02 eV in the barrier (at most 8%) and up to 0.13 eV in the binding energy (29% of that one).", "definitions": "A minimum counts if the guest has pulled none of the sheet's atoms from its place and lies within 3.4 Å of the defect's axis, or else only where no other was found. A landing is the lowest such one that an atom dropped from that side relaxed into, which can lie within the sheet, or at which the proposed paths stopped at over 2.1 Å from the middle on that side, if the way from there has the same top. A barrier is the path's top over that landing, so it leaves out the energy to get away again afterwards. The binding energy is the free atom's and the empty sheet's, less that of the deepest minimum that counts, which needn't lie on the path. A height is over the sheet's middle plane, as that lies about the atom. The solid metal is rhombohedral Sb.", "doubts": ["Some of these results are doubtful; see the notes after them."], "empty_sheet": {"cell": "Mo40S80", "unstrained_lattice_constant_A": 3.172, "faces_are_alike": true, "widest_straight_channel_radius_to_the_nuclei_A": 2.07, "cell_moment_muB": {"r²SCAN+rVV10": 0.0, "HSE06+rVV10": 0.0, "rev-vdW-DF2": 0.0, "RPBE": 0.0}, "highest_filled_and_lowest_empty_level_from_the_upper_vacuum_eV": {"r²SCAN+rVV10": [-5.43, -5.31], "HSE06+rVV10": [-5.77, -5.17]}, "about": "The cell holds two opposed boundaries, 10.5 Å apart, and its sides were relaxed before the guest came. The second has the other element's like bonds, and the levels can be its."}, "free_atom_moment_muB": {"r²SCAN+rVV10": 3.0, "HSE06+rVV10": 3.0, "rev-vdW-DF2": 3.0, "RPBE": 3.0}, "energies": {"barrier_from_above_eV": {"r²SCAN+rVV10": 2.36, "HSE06+rVV10": 2.04, "rev-vdW-DF2": 2.43, "RPBE": 2.58}, "binding_energy_eV": {"r²SCAN+rVV10": 1.98, "HSE06+rVV10": 2.59, "rev-vdW-DF2": 2.08, "RPBE": 1.16}, "top_over_the_free_atom_eV": {"r²SCAN+rVV10": 0.39, "HSE06+rVV10": -0.55, "rev-vdW-DF2": 0.36, "RPBE": 1.42}, "deepest_minimum_over_the_solid_metal_eV": {"r²SCAN+rVV10": 0.82}, "top_over_the_solid_metal_eV": {"r²SCAN+rVV10": 3.18}, "deepest_minimum_over_an_adatom_on_the_perfect_sheet_eV": {"r²SCAN+rVV10": -1.7, "HSE06+rVV10": -2.29, "rev-vdW-DF2": -1.58, "RPBE": -1.36}, "top_over_an_adatom_on_the_perfect_sheet_eV": {"r²SCAN+rVV10": 0.67, "HSE06+rVV10": -0.25, "rev-vdW-DF2": 0.85, "RPBE": 1.22}}, "agreement": {"barrier_from_above": "The 4 functionals span 0.54 eV (23% of r²SCAN+rVV10's value), and agree on the sign.", "binding_energy": "The 4 functionals span 1.43 eV (72% of r²SCAN+rVV10's value), and agree on the sign.", "top_over_the_free_atom": "The 4 functionals span 1.97 eV (505% of r²SCAN+rVV10's value), and differ in sign."}, "rates": {"about": "log₁₀ of the passages a second of an atom at the upper landing, by Arrhenius's law with an assumed, and not calculated, attempt frequency of 10¹³ per second. It leaves out getting away on the far side, and the atom's leaving by easier ways.", "at_100_C": {"r²SCAN+rVV10": -18.9, "HSE06+rVV10": -14.6, "rev-vdW-DF2": -19.8, "RPBE": -21.8, "spread_in_decades": 7.3}, "at_400_C": {"r²SCAN+rVV10": -4.7, "HSE06+rVV10": -2.3, "rev-vdW-DF2": -5.2, "RPBE": -6.3, "spread_in_decades": 4.0}}, "landing_from_above": {"height_A": 2.3, "nearest_neighbours_A": {"S": [2.59], "Mo": [2.82, 2.82]}, "guest_hirshfeld_moment_muB": 0.0, "guest_bader_charge_e": 0.84, "largest_move_of_a_sheet_atom_A": 0.3, "cell_moment_muB": {"r²SCAN+rVV10": 1.0, "HSE06+rVV10": 1.0, "rev-vdW-DF2": 1.0, "RPBE": 1.0}, "highest_filled_and_lowest_empty_level_from_the_upper_vacuum_eV": {"r²SCAN+rVV10": [-5.34, -5.08], "HSE06+rVV10": [-5.68, -4.94]}}, "top_of_the_path": {"height_A": -0.57, "nearest_neighbours_A": {"S": [2.42], "Mo": [2.56, 2.58, 2.6, 2.64]}, "guest_hirshfeld_moment_muB": 0.07, "guest_bader_charge_e": 0.52, "sheet_bonds_opened": ["Mo–S from 2.46 to 3.38 Å"], "largest_move_of_a_sheet_atom_A": 0.72, "cell_moment_muB": {"r²SCAN+rVV10": 1.0, "HSE06+rVV10": 1.0, "rev-vdW-DF2": 1.0, "RPBE": 1.0}, "highest_filled_and_lowest_empty_level_from_the_upper_vacuum_eV": {"r²SCAN+rVV10": [-5.48, -5.21], "HSE06+rVV10": [-5.82, -5.11]}, "energy_of_bending_the_sheet_alone_eV": 3.09}, "path": {"about": "From above to below, in r²SCAN+rVV10, without the finer mesh. Energies count from the landing from above, and the images' include the smearing's entropy.", "steps": [{"minimum_eV": 0.0, "height_A": 2.3, "nearest_neighbours_A": {"S": [2.59], "Mo": [2.82, 2.82]}}, {"hop": "climbed", "top_eV": 0.03, "images_height_A": [2.3, 2.33, 2.38, 2.41, 2.45], "images_eV": [0.0, 0.0, 0.02, 0.03, 0.02], "images_cell_moment_muB": [1.0, 1.0, 1.0, 1.0, 1.0]}, {"minimum_eV": 0.02, "height_A": 2.45, "nearest_neighbours_A": {"Mo": [2.75, 2.75]}}, {"hop": "a copy of another by symmetry", "top_eV": 2.35, "images_height_A": [2.45, 2.18, 1.44, 0.67, 0.0, -0.57, -1.19, -2.05, -2.3], "images_eV": [0.02, 0.14, 1.08, 2.11, 2.2, 2.4, 1.04, 0.59, 0.0], "images_cell_moment_muB": [1.0, 1.0, 1.0, 1.0, 1.0, 1.0, 1.0, 1.0, 1.0]}, {"minimum_eV": 0.0, "height_A": -2.3, "nearest_neighbours_A": {"S": [2.59], "Mo": [2.82, 2.82]}}], "crosses_this_far_from_the_axis_A": 0.1, "higher_paths_tops_eV": [2.37]}, "structures": {"about": "Cartesian positions in Å, from r²SCAN+rVV10, of the guest and of 24 of the sheet's atoms about its way.", "cell": [[16.932, 0.0, 0.0], [0.0, 20.971, 0.0], [0.0, 0.0, 17.0]], "empty": ["Mo 1.95 1.17 0.00", "S 0.56 2.29 1.57", "S 0.56 2.29 -1.57", "S -2.35 -3.32 1.53", "S -2.35 -3.32 -1.53", "S -4.81 -1.44 1.61", "S -4.81 -1.44 -1.61", "Mo -1.20 -1.83 0.00", "Mo -1.20 1.83 0.00", "S -2.35 3.32 1.53", "S -2.35 3.32 -1.53", "Mo -3.78 0.00 0.00", "S -1.87 0.00 1.51", "S -1.87 0.00 -1.51", "Mo 1.17 4.10 0.00", "S 3.65 1.44 1.61", "S 3.65 1.44 -1.61", "Mo 1.17 -4.10 0.00", "Mo 1.95 -1.17 0.00", "S 0.56 -2.29 1.58", "S 0.56 -2.29 -1.57", "S 3.65 -1.44 1.61", "S 3.65 -1.44 -1.61", "Mo 4.69 0.00 0.00"], "landing_from_above": ["Sb 0.72 0.00 2.41", "Mo 1.81 1.24 0.13", "S 0.48 2.54 1.72", "S 0.53 2.37 -1.50", "S -2.40 -3.44 1.59", "S -2.36 -3.36 -1.51", "S -4.79 -1.45 1.65", "S -4.76 -1.42 -1.56", "Mo -1.19 -1.98 0.09", "Mo -1.19 1.98 0.08", "S -2.40 3.44 1.59", "S -2.36 3.36 -1.51", "Mo -3.73 0.00 0.06", "S -1.76 0.00 1.68", "S -1.72 0.00 -1.33", "Mo 1.18 4.16 0.03", "S 3.62 1.50 1.68", "S 3.54 1.42 -1.50", "Mo 1.18 -4.16 0.03", "Mo 1.81 -1.24 0.13", "S 0.48 -2.54 1.72", "S 0.53 -2.37 -1.50", "S 3.62 -1.50 1.68", "S 3.54 -1.42 -1.50", "Mo 4.61 0.00 0.10"], "top_of_the_path": ["Sb -0.12 -0.12 -0.76", "Mo 2.00 1.27 -0.20", "S 0.55 2.38 1.41", "S 0.58 2.61 -1.73", "S -2.44 -3.49 1.59", "S -2.47 -3.62 -1.66", "S -4.77 -1.42 1.48", "S -4.82 -1.50 -1.72", "Mo -1.41 -2.25 -0.10", "Mo -1.33 2.16 -0.18", "S -2.41 3.42 1.51", "S -2.46 3.61 -1.65", "Mo -3.81 0.04 -0.20", "S -1.89 0.01 1.22", "S -2.13 0.46 -1.99", "Mo 1.18 4.20 -0.05", "S 3.62 1.43 1.48", "S 3.73 1.50 -1.76", "Mo 1.19 -4.20 -0.03", "Mo 2.09 -1.27 -0.19", "S 0.55 -2.37 1.42", "S 0.55 -2.62 -1.70", "S 3.66 -1.44 1.51", "S 3.77 -1.51 -1.77", "Mo 4.69 -0.01 -0.13"]}, "notes_on_the_results": {"doubts": ["At the top an electronic state lies 0.06 eV under the one that the band followed. Its energy is given, though the structure isn't that state's own saddle."]}, "run_times": ["relaxation with r²SCAN+rVV10 in our DFT code (3 atoms): 6 s on 8 vCPUs (AMD EPYC).", "starting structures, relaxed by the learned potential PET-MAD-S 1.6 (120 atoms): 82 s on 4 vCPUs (AMD EPYC).", "relaxation with r²SCAN+rVV10 in our DFT code (120 atoms): 46 s on 16 vCPUs (AMD EPYC).", "r²SCAN+rVV10 relaxations in our DFT code, with searches for lower electronic states, 9 runs (120 to 121 atoms): 256 to 1,254 s each on 16 vCPUs (AMD EPYC, Intel Xeon, Intel Xeon 6975P-C).", "a search for resting places and paths, by the learned potential PET-MAD-S 1.6 (121 atoms): 1,301 s on 8 vCPUs (Intel Xeon).", "r²SCAN+rVV10 climbing elastic band in our DFT code, with a search for lower electronic states at its top, 6 runs (121 atoms): 855 to 10,993 s each on 16 vCPUs (AMD EPYC, Intel Xeon).", "single points in our DFT code, with searches for lower electronic states, by r²SCAN+rVV10, rev-vdW-DF2, RPBE, 5 runs (1 to 121 atoms): 48 to 3,126 s each on 16 vCPUs (AMD EPYC, Intel Xeon 6975P-C, Intel Xeon Platinum 8375C).", "HSE06+rVV10 single point in our DFT code, started from r²SCAN+rVV10's, with searches for lower electronic states, 2 runs (121 atoms): 108 to 183 s each on one H100.", "single points in our DFT code, with searches for lower electronic states, by r²SCAN+rVV10 (120 atoms): 2,454 s on 16 vCPUs (Intel Xeon).", "HSE06+rVV10 single point in our DFT code, started from r²SCAN+rVV10's, with searches for lower electronic states, 2 runs (1 to 120 atoms): 15 to 126 s each on one H200.", "r²SCAN+rVV10 relaxation of the solid metal in our DFT code (2 atoms): 16 s on 8 vCPUs (AMD EPYC)."]}